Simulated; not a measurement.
{"material": "amorphous Sc₀.₇Ga₀.₃O₁.₅ on Si", "family": "amorphous insulators on silicon, germanium and other cubic channels", "design": {"channel": "Si", "host": "Sc", "guest": "Ga", "share": 0.3, "nitrogen": 0}, "what": "one periodic stack of amorphous Sc₀.₇Ga₀.₃O₁.₅ and Si(001), with two interfaces", "formula": "Ga15Sc35O91Si88", "method": "A stack is periodic, with two abrupt interfaces on Si(001), and has no native oxide, interlayer, hydrogen or fixed charge. The insulator has just enough extra anions to take the electrons of the faces' cut bonds. The insulator was melted and quenched between the faces by the learned potential PET-MAD, with every mass set to 25 u, under restraints that keep the channel whole, its back bonds free of anions, the anions apart and the film unpolarised. Then r²SCAN relaxed it for up to about eight steps at one k-point, with the channel's inner planes held, and lined up the two sides by the potentials at their atoms. The insulator's edges are medians over 6 cells of the glass alone, which PET-MAD quenched and r²SCAN relaxed. They are from PBE0 with 1/ε∞ of exact exchange, in one snapshot of PET-MAD's zero-point and 300 K vibrations. The channel's edges are HSE06's at r²SCAN's lattice, with the valence edge raised as spin–orbit coupling raises r²SCAN's. The code is our DFT code, but for the channel's lattice and spin–orbit shift and the glass's ε∞, which are VASP's.", "check_against_measurements": {"summary": "This method failed its check, against internal photoemission from one group on 12 channels and photoemission from seven groups on silicon. Between channels, a change in the insulator's conduction edge over the channel's valence edge was 0.68 eV off (root mean square), where 0.5 was allowed and predicting no change gives 0.70. A change of insulator was 0.69 eV off for electrons, against 0.64, and 0.87 for holes, against 0.92. Without silica, both were about twice as far off as predicting no change. Against internal photoemission, the conduction edges of insulators other than silica lay 0.5 eV too low on silicon, on average, and 0.5 eV too high on germanium. Barriers for holes were 0.7 eV too high on average, and Al₂O₃'s and HfO₂'s on silicon 0.9 to 2.3 eV too high. Nine of the alloy channels weren't compared, SiGe among them. The channel's gap, which the barrier for electrons subtracts, is unchecked, as are the density, the permittivity and the bonds.", "properties": {}}, "caveats": ["The potential feels no long-range field, and it sets where the ions near the interface end up, and so the interface's dipole. Melting eight pairs again in r²SCAN moved their mean barriers by up to 0.7 eV, and the standard errors leave that out.", "A stack has a gap if r²SCAN gives it over 0.3 eV at its one k-point. The others are averaged in, and the mean is unsound if they are the majority.", "By our own rule, a cell is partly crystallised if its cations' strongest Bragg peak is over half a perfect crystal's. Glassy ones have 0.15 to 0.4 of it, and some lie between.", "The hybrid's gaps of these glasses can miss those of real films by about 2 eV either way. Silica's is 9.9 eV against a measured 8.9 (Afanas'ev and Stesmans, 2000)."], "against_photoemission": "This very pair wasn't compared. In the check's Sc₂O₃ on Si, the insulator's conduction edge over the channel's valence edge is 0.33 eV below one group's measured value, and the barrier for holes is 0.51 eV above what follows from that group's gap of the insulator. This design may miss by another amount.", "this_stack": {"electron_barrier_ev": 0.953, "hole_barrier_ev": 3.643, "r2scan_gap_at_one_k_point_ev": 0.967}, "mean_of_all_stacks": {"electron_barrier_ev": 1.054, "hole_barrier_ev": 3.539, "percent_with_a_gap": 80.0}, "partly_crystallised": false, "strongest_bragg_peak_of_the_cations": 0.267, "mean_atom_of_the_channel_faces": {"bonds_to_insulator_anions": 2.0, "bonds_to_insulator_cations": 0.0, "bonds_along_the_face": 0.0, "share_with_under_four_bonds": 0.0}, "largest_force_left_ev_angstrom": 0.05, "quench_ps": 14.1, "structure_from_learned_potential": {"lattice_angstrom": [[10.88, 0.0, 0.0], [0.0, 10.88, 0.0], [0.0, 0.0, 31.834]], "sites_fractional": [["Si", 0.0315, 0.0244, 0.4328], ["Si", 0.2366, 0.2317, 0.4249], ["Si", 0.9909, 0.4885, 0.4187], ["Si", 0.2946, 0.7745, 0.4336], ["Si", 0.491, 0.9894, 0.4262], ["Si", 0.789, 0.2794, 0.4336], ["Si", 0.5245, 0.5296, 0.4361], ["Si", 0.7353, 0.7322, 0.4265], ["Si", 0.1284, 0.3692, 0.381], ["Si", 0.3767, 0.1225, 0.3831], ["Si", 0.1329, 0.8728, 0.391], ["Si", 0.3825, 0.6256, 0.3883], ["Si", 0.6282, 0.3763, 0.3926], ["Si", 0.8828, 0.1266, 0.3889], ["Si", 0.6285, 0.8756, 0.3843], ["Si", 0.8685, 0.6235, 0.3812], ["Si", 0.9984, 0.247, 0.341], ["Si", 0.2488, 0.9964, 0.3425], ["Si", 0.0039, 0.7527, 0.344], ["Si", 0.2543, 0.5034, 0.343], ["Si", 0.5044, 0.2535, 0.3445], ["Si", 0.754, 0.0043, 0.3438], ["Si", 0.5019, 0.7504, 0.3422], ["Si", 0.7433, 0.4956, 0.342], ["Si", 0.125, 0.125, 0.299], ["Si", 0.375, 0.375, 0.299], ["Si", 0.125, 0.625, 0.299], ["Si", 0.375, 0.875, 0.299], ["Si", 0.625, 0.125, 0.299], ["Si", 0.875, 0.375, 0.299], ["Si", 0.625, 0.625, 0.299], ["Si", 0.875, 0.875, 0.299], ["Si", 0.0, 0.0, 0.2563], ["Si", 0.25, 0.25, 0.2563], ["Si", 0.0, 0.5, 0.2563], ["Si", 0.25, 0.75, 0.2563], ["Si", 0.5, 0.0, 0.2563], ["Si", 0.75, 0.25, 0.2563], ["Si", 0.5, 0.5, 0.2563], ["Si", 0.75, 0.75, 0.2563], ["Si", 0.125, 0.375, 0.2136], ["Si", 0.375, 0.125, 0.2136], ["Si", 0.125, 0.875, 0.2136], ["Si", 0.375, 0.625, 0.2136], ["Si", 0.625, 0.375, 0.2136], ["Si", 0.875, 0.125, 0.2136], ["Si", 0.625, 0.875, 0.2136], ["Si", 0.875, 0.625, 0.2136], ["Si", 0.0, 0.25, 0.1709], ["Si", 0.25, 0.0, 0.1709], ["Si", 0.0, 0.75, 0.1709], ["Si", 0.25, 0.5, 0.1709], ["Si", 0.5, 0.25, 0.1709], ["Si", 0.75, 0.0, 0.1709], ["Si", 0.5, 0.75, 0.1709], ["Si", 0.75, 0.5, 0.1709], ["Si", 0.125, 0.125, 0.1282], ["Si", 0.375, 0.375, 0.1282], ["Si", 0.125, 0.625, 0.1282], ["Si", 0.375, 0.875, 0.1282], ["Si", 0.625, 0.125, 0.1282], ["Si", 0.875, 0.375, 0.1282], ["Si", 0.625, 0.625, 0.1282], ["Si", 0.875, 0.875, 0.1282], ["Si", 0.9986, 0.0019, 0.083], ["Si", 0.2454, 0.2497, 0.0841], ["Si", 0.9996, 0.499, 0.0837], ["Si", 0.2477, 0.7487, 0.085], ["Si", 0.5013, 0.9982, 0.0847], ["Si", 0.7518, 0.2445, 0.0846], ["Si", 0.4997, 0.5043, 0.0854], ["Si", 0.7471, 0.7453, 0.0852], ["Si", 0.1199, 0.3721, 0.0386], ["Si", 0.3716, 0.1211, 0.0429], ["Si", 0.1202, 0.8683, 0.0412], ["Si", 0.3673, 0.6205, 0.0413], ["Si", 0.6245, 0.3739, 0.0454], ["Si", 0.867, 0.1176, 0.0368], ["Si", 0.6186, 0.8633, 0.0415], ["Si", 0.8648, 0.6164, 0.0416], ["Si", 0.9731, 0.2675, 0.9952], ["Si", 0.2637, 0.9788, 0.0], ["Si", 0.9766, 0.7525, 0.0], ["Si", 0.2708, 0.4731, 0.9964], ["Si", 0.4827, 0.2679, 0.0046], ["Si", 0.7637, 0.9544, 0.9968], ["Si", 0.4669, 0.7645, 0.9977], ["Si", 0.7563, 0.4719, 0.9969], ["Ga", 0.2279, 0.6536, 0.8078], ["O", 0.7949, 0.7713, 0.565], ["O", 0.9655, 0.038, 0.8811], ["O", 0.6506, 0.4214, 0.677], ["O", 0.2827, 0.7132, 0.482], ["Sc", 0.1659, 0.7971, 0.7336], ["O", 0.0151, 0.4846, 0.5269], ["O", 0.5363, 0.4879, 0.5997], ["O", 0.3221, 0.6984, 0.7573], ["O", 0.2941, 0.2738, 0.5649], ["O", 0.9384, 0.2945, 0.8475], ["Sc", 0.1094, 0.3604, 0.8386], ["Sc", 0.8929, 0.3537, 0.5169], ["O", 0.5725, 0.6771, 0.7752], ["O", 0.431, 0.1942, 0.7366], ["O", 0.1117, 0.3225, 0.6314], ["O", 0.9433, 0.3427, 0.7511], ["O", 0.872, 0.3779, 0.9805], ["Sc", 0.5004, 0.0136, 0.8378], ["O", 0.4735, 0.8559, 0.8742], ["Sc", 0.5578, 0.2994, 0.7736], ["O", 0.3404, 0.5844, 0.843], ["O", 0.6215, 0.9355, 0.7892], ["O", 0.6904, 0.5039, 0.9533], ["O", 0.5574, 0.2159, 0.9655], ["O", 0.4769, 0.5102, 0.4869], ["O", 0.9036, 0.5311, 0.694], ["Sc", 0.63, 0.1153, 0.9212], ["O", 0.7592, 0.2452, 0.4833], ["O", 0.7777, 0.4701, 0.5477], ["Ga", 0.6237, 0.4253, 0.5561], ["Sc", 0.1222, 0.6199, 0.5024], ["O", 0.5367, 0.0411, 0.565], ["O", 0.175, 0.1945, 0.7079], ["Sc", 0.6353, 0.1173, 0.5148], ["O", 0.8769, 0.8594, 0.9864], ["O", 0.5426, 0.288, 0.5393], ["O", 0.6919, 0.9702, 0.9525], ["O", 0.9289, 0.0941, 0.7234], ["O", 0.7547, 0.7554, 0.8587], ["O", 0.6809, 0.0177, 0.8649], ["Sc", 0.9109, 0.628, 0.5659], ["O", 0.2481, 0.7254, 0.9067], ["O", 0.7399, 0.1942, 0.7957], ["O", 0.0407, 0.0679, 0.6334], ["Sc", 0.7723, 0.0486, 0.753], ["Ga", 0.8628, 0.7103, 0.7038], ["O", 0.7435, 0.2529, 0.898], ["Ga", 0.7132, 0.1527, 0.6505], ["O", 0.3572, 0.3941, 0.6685], ["O", 0.011, 0.7358, 0.5296], ["O", 0.2645, 0.5119, 0.5338], ["Sc", 0.6086, 0.7658, 0.9011], ["O", 0.1515, 0.4772, 0.7069], ["Ga", 0.5133, 0.3896, 0.6481], ["O", 0.0261, 0.6747, 0.9613], ["O", 0.4613, 0.4602, 0.757], ["Sc", 0.9098, 0.3692, 0.9079], ["O", 0.4335, 0.1992, 0.8195], ["O", 0.7556, 0.9957, 0.6352], ["Sc", 0.6036, 0.5512, 0.7233], ["O", 0.0745, 0.5781, 0.4467], ["Sc", 0.941, 0.9515, 0.6736], ["O", 0.1402, 0.207, 0.7928], ["Sc", 0.325, 0.5658, 0.7081], ["Sc", 0.6803, 0.9089, 0.5821], ["O", 0.5598, 0.6057, 0.8784], ["Sc", 0.8807, 0.8693, 0.5128], ["O", 0.4543, 0.7052, 0.5648], ["O", 0.2149, 0.0219, 0.9539], ["O", 0.0527, 0.5586, 0.6037], ["O", 0.8422, 0.2596, 0.6457], ["O", 0.9868, 0.2704, 0.5619], ["Ga", 0.9837, 0.2182, 0.6163], ["O", 0.7058, 0.4117, 0.7526], ["Sc", 0.3821, 0.5842, 0.9063], ["Ga", 0.8754, 0.6313, 0.8511], ["O", 0.7972, 0.8928, 0.7118], ["O", 0.6992, 0.6881, 0.6979], ["O", 0.6669, 0.141, 0.7069], ["Sc", 0.6335, 0.4351, 0.8959], ["Sc", 0.5046, 0.5556, 0.8145], ["O", 0.5544, 0.0598, 0.4648], ["Sc", 0.3158, 0.8929, 0.9093], ["O", 0.1955, 0.969, 0.872], ["O", 0.3696, 0.8772, 0.9826], ["Sc", 0.8331, 0.1315, 0.8504], ["O", 0.8058, 0.4919, 0.8752], ["Ga", 0.0379, 0.2012, 0.7468], ["O", 0.8796, 0.968, 0.8072], ["Ga", 0.5065, 0.6594, 0.6176], ["Sc", 0.1321, 0.4072, 0.5731], ["Sc", 0.4803, 0.8316, 0.7612], ["O", 0.3389, 0.0844, 0.6455], ["O", 0.0068, 0.7208, 0.8712], ["O", 0.2459, 0.5267, 0.9499], ["O", 0.9483, 0.7694, 0.6562], ["Sc", 0.0104, 0.5202, 0.754], ["O", 0.3752, 0.9667, 0.7888], ["Sc", 0.383, 0.2517, 0.8796], ["Ga", 0.6547, 0.8456, 0.6793], ["O", 0.6094, 0.402, 0.8279], ["Ga", 0.1837, 0.0665, 0.6661], ["O", 0.8814, 0.5553, 0.7993], ["O", 0.2183, 0.6955, 0.6813], ["O", 0.2029, 0.2494, 0.8785], ["O", 0.5948, 0.8011, 0.6273], ["Ga", 0.1049, 0.6295, 0.9134], ["O", 0.3752, 0.3654, 0.9908], ["O", 0.5177, 0.9158, 0.7056], ["O", 0.4487, 0.4046, 0.9017], ["O", 0.4736, 0.6071, 0.6731], ["O", 0.3926, 0.8852, 0.4431], ["Sc", 0.4217, 0.1572, 0.5904], ["O", 0.985, 0.9773, 0.4771], ["O", 0.5504, 0.2151, 0.636], ["Sc", 0.0633, 0.6153, 0.6624], ["O", 0.0574, 0.475, 0.891], ["O", 0.1265, 0.9445, 0.7003], ["O", 0.0092, 0.7024, 0.7347], ["Ga", 0.2029, 0.3388, 0.6787], ["Ga", 0.741, 0.8925, 0.8274], ["O", 0.5008, 0.7093, 0.9514], ["O", 0.4555, 0.0918, 0.8961], ["O", 0.6312, 0.6325, 0.4427], ["Sc", 0.369, 0.3561, 0.5158], ["Sc", 0.3083, 0.1343, 0.7779], ["O", 0.0141, 0.2298, 0.9475], ["O", 0.3026, 0.2952, 0.4646], ["Sc", 0.8141, 0.3726, 0.7003], ["O", 0.7641, 0.0047, 0.5348], ["O", 0.7993, 0.7875, 0.4669], ["Sc", 0.7972, 0.3877, 0.8087], ["Sc", 0.0449, 0.8911, 0.8451], ["O", 0.1422, 0.7986, 0.8004], ["O", 0.1401, 0.5078, 0.7992], ["Sc", 0.1122, 0.1081, 0.9078], ["Ga", 0.3881, 0.6315, 0.5206], ["O", 0.9001, 0.3875, 0.4469], ["Sc", 0.4849, 0.0958, 0.6902], ["O", 0.133, 0.134, 0.4416]]}, "structure_after_r2scan": {"lattice_angstrom": [[10.88, 0.0, 0.0], [0.0, 10.88, 0.0], [0.0, 0.0, 31.834]], "sites_fractional": [["Si", 0.0314, 0.0286, 0.4317], ["Si", 0.236, 0.2342, 0.424], ["Si", 0.991, 0.4899, 0.4172], ["Si", 0.2948, 0.7798, 0.4315], ["Si", 0.4914, 0.9926, 0.4247], ["Si", 0.7891, 0.2835, 0.4328], ["Si", 0.5247, 0.5345, 0.435], ["Si", 0.7346, 0.7358, 0.4256], ["Si", 0.1286, 0.3706, 0.3805], ["Si", 0.3762, 0.1253, 0.3829], ["Si", 0.1315, 0.8755, 0.3908], ["Si", 0.3813, 0.6278, 0.3878], ["Si", 0.6274, 0.3783, 0.3929], ["Si", 0.8817, 0.1292, 0.3889], ["Si", 0.6287, 0.8781, 0.3838], ["Si", 0.8682, 0.6263, 0.3812], ["Si", 0.9985, 0.2478, 0.3407], ["Si", 0.2491, 0.9974, 0.3423], ["Si", 0.0045, 0.7536, 0.3436], ["Si", 0.2546, 0.504, 0.3425], ["Si", 0.5046, 0.2545, 0.344], ["Si", 0.7547, 0.0053, 0.3432], ["Si", 0.5028, 0.7514, 0.3419], ["Si", 0.7438, 0.497, 0.3419], ["Si", 0.125, 0.125, 0.299], ["Si", 0.375, 0.375, 0.299], ["Si", 0.125, 0.625, 0.299], ["Si", 0.375, 0.875, 0.299], ["Si", 0.625, 0.125, 0.299], ["Si", 0.875, 0.375, 0.299], ["Si", 0.625, 0.625, 0.299], ["Si", 0.875, 0.875, 0.299], ["Si", 0.0, 0.0, 0.2563], ["Si", 0.25, 0.25, 0.2563], ["Si", 0.0, 0.5, 0.2563], ["Si", 0.25, 0.75, 0.2563], ["Si", 0.5, 0.0, 0.2563], ["Si", 0.75, 0.25, 0.2563], ["Si", 0.5, 0.5, 0.2563], ["Si", 0.75, 0.75, 0.2563], ["Si", 0.125, 0.375, 0.2136], ["Si", 0.375, 0.125, 0.2136], ["Si", 0.125, 0.875, 0.2136], ["Si", 0.375, 0.625, 0.2136], ["Si", 0.625, 0.375, 0.2136], ["Si", 0.875, 0.125, 0.2136], ["Si", 0.625, 0.875, 0.2136], ["Si", 0.875, 0.625, 0.2136], ["Si", 0.0, 0.25, 0.1709], ["Si", 0.25, 0.0, 0.1709], ["Si", 0.0, 0.75, 0.1709], ["Si", 0.25, 0.5, 0.1709], ["Si", 0.5, 0.25, 0.1709], ["Si", 0.75, 0.0, 0.1709], ["Si", 0.5, 0.75, 0.1709], ["Si", 0.75, 0.5, 0.1709], ["Si", 0.125, 0.125, 0.1282], ["Si", 0.375, 0.375, 0.1282], ["Si", 0.125, 0.625, 0.1282], ["Si", 0.375, 0.875, 0.1282], ["Si", 0.625, 0.125, 0.1282], ["Si", 0.875, 0.375, 0.1282], ["Si", 0.625, 0.625, 0.1282], ["Si", 0.875, 0.875, 0.1282], ["Si", 0.9978, 0.0028, 0.0828], ["Si", 0.2463, 0.2512, 0.0843], ["Si", 0.0008, 0.4993, 0.0842], ["Si", 0.2476, 0.7496, 0.0848], ["Si", 0.5013, 0.9995, 0.0851], ["Si", 0.7517, 0.245, 0.0842], ["Si", 0.5003, 0.5049, 0.0858], ["Si", 0.7474, 0.7464, 0.0857], ["Si", 0.1233, 0.3761, 0.0383], ["Si", 0.3751, 0.1254, 0.0432], ["Si", 0.1213, 0.8718, 0.041], ["Si", 0.3703, 0.6225, 0.0414], ["Si", 0.6264, 0.3776, 0.0454], ["Si", 0.8671, 0.1193, 0.0354], ["Si", 0.6203, 0.8663, 0.0421], ["Si", 0.868, 0.62, 0.0427], ["Si", 0.976, 0.2729, 0.9959], ["Si", 0.2666, 0.9843, 0.0016], ["Si", 0.9783, 0.7553, 0.0006], ["Si", 0.2759, 0.4769, 0.9961], ["Si", 0.4853, 0.2724, 0.0046], ["Si", 0.7638, 0.9527, 0.996], ["Si", 0.4692, 0.7696, 0.9989], ["Si", 0.7609, 0.4782, 0.9986], ["Ga", 0.2398, 0.6708, 0.809], ["O", 0.7905, 0.7814, 0.5647], ["O", 0.977, 0.0537, 0.8812], ["O", 0.6589, 0.4408, 0.6775], ["O", 0.2802, 0.7201, 0.4803], ["Sc", 0.1747, 0.8141, 0.7351], ["O", 0.0132, 0.4947, 0.5266], ["O", 0.541, 0.502, 0.5993], ["O", 0.3319, 0.7174, 0.7576], ["O", 0.294, 0.2882, 0.5654], ["O", 0.9487, 0.3113, 0.8479], ["Sc", 0.1207, 0.3771, 0.8403], ["Sc", 0.8926, 0.3623, 0.5163], ["O", 0.5842, 0.6984, 0.7754], ["O", 0.4389, 0.2141, 0.739], ["O", 0.1145, 0.3419, 0.6318], ["O", 0.9519, 0.3636, 0.7516], ["O", 0.8752, 0.3839, 0.9812], ["Sc", 0.511, 0.0287, 0.8397], ["O", 0.4856, 0.8719, 0.876], ["Sc", 0.5671, 0.3215, 0.775], ["O", 0.3545, 0.6044, 0.8435], ["O", 0.6327, 0.9536, 0.7901], ["O", 0.6976, 0.5162, 0.9548], ["O", 0.564, 0.2237, 0.9653], ["O", 0.4753, 0.5175, 0.4865], ["O", 0.9092, 0.5528, 0.6951], ["Sc", 0.6428, 0.1246, 0.9226], ["O", 0.7588, 0.2522, 0.483], ["O", 0.7748, 0.4792, 0.5458], ["Ga", 0.6191, 0.4389, 0.5535], ["Sc", 0.1185, 0.6293, 0.5005], ["O", 0.5334, 0.0553, 0.5646], ["O", 0.1792, 0.2159, 0.7076], ["Sc", 0.6316, 0.1272, 0.5134], ["O", 0.877, 0.8587, 0.9846], ["O", 0.5391, 0.2994, 0.5389], ["O", 0.6905, 0.9643, 0.9508], ["O", 0.9385, 0.1138, 0.7258], ["O", 0.766, 0.7731, 0.8605], ["O", 0.6925, 0.0338, 0.8653], ["Sc", 0.9062, 0.6381, 0.5643], ["O", 0.2575, 0.7389, 0.9076], ["O", 0.7498, 0.2149, 0.7965], ["O", 0.0471, 0.0844, 0.6354], ["Sc", 0.7798, 0.0681, 0.7546], ["Ga", 0.8678, 0.7324, 0.7051], ["O", 0.7549, 0.2657, 0.8985], ["Ga", 0.7157, 0.1705, 0.6516], ["O", 0.3642, 0.411, 0.6692], ["O", 0.0051, 0.7438, 0.5276], ["O", 0.2613, 0.5232, 0.5333], ["Sc", 0.6219, 0.7874, 0.9048], ["O", 0.1575, 0.4974, 0.7067], ["Ga", 0.5207, 0.4101, 0.6491], ["O", 0.0284, 0.6757, 0.9621], ["O", 0.4736, 0.4815, 0.758], ["Sc", 0.92, 0.3823, 0.9096], ["O", 0.4448, 0.2191, 0.8223], ["O", 0.7382, 0.0087, 0.6366], ["Sc", 0.6129, 0.5732, 0.7237], ["O", 0.0745, 0.5787, 0.4456], ["Sc", 0.9564, 0.971, 0.6782], ["O", 0.1507, 0.2279, 0.7934], ["Sc", 0.3321, 0.5843, 0.7086], ["Sc", 0.6742, 0.9212, 0.5807], ["O", 0.5734, 0.6246, 0.8799], ["Sc", 0.8768, 0.8788, 0.5116], ["O", 0.4523, 0.7133, 0.5636], ["O", 0.2227, 0.0316, 0.9549], ["O", 0.0483, 0.5755, 0.6036], ["O", 0.8482, 0.272, 0.6474], ["O", 0.986, 0.2843, 0.5631], ["Ga", 0.9894, 0.2336, 0.6174], ["O", 0.7162, 0.434, 0.753], ["Sc", 0.3955, 0.6017, 0.9079], ["Ga", 0.8864, 0.6478, 0.8535], ["O", 0.8051, 0.9155, 0.7124], ["O", 0.7049, 0.7129, 0.6965], ["O", 0.6736, 0.1636, 0.7084], ["Sc", 0.6447, 0.4532, 0.8976], ["Sc", 0.5199, 0.5786, 0.8165], ["O", 0.553, 0.065, 0.4636], ["Sc", 0.3264, 0.9057, 0.9115], ["O", 0.2069, 0.9822, 0.8733], ["O", 0.3721, 0.8824, 0.9837], ["Sc", 0.8444, 0.1489, 0.8513], ["O", 0.8173, 0.5073, 0.8766], ["Ga", 0.0475, 0.223, 0.748], ["O", 0.8887, 0.9853, 0.8075], ["Ga", 0.5085, 0.673, 0.6167], ["Sc", 0.1296, 0.4239, 0.573], ["Sc", 0.4926, 0.8532, 0.7611], ["O", 0.3459, 0.1058, 0.6468], ["O", 0.019, 0.7348, 0.8733], ["O", 0.2547, 0.5378, 0.9499], ["O", 0.9574, 0.7919, 0.6583], ["Sc", 0.0192, 0.541, 0.7551], ["O", 0.3873, 0.9857, 0.7901], ["Sc", 0.3945, 0.2667, 0.8831], ["Ga", 0.6632, 0.8724, 0.6765], ["O", 0.6225, 0.4228, 0.8285], ["Ga", 0.192, 0.0863, 0.6675], ["O", 0.8919, 0.5742, 0.801], ["O", 0.2236, 0.7137, 0.6824], ["O", 0.2147, 0.2624, 0.8792], ["O", 0.5923, 0.8151, 0.6266], ["Ga", 0.1178, 0.6391, 0.9157], ["O", 0.3762, 0.3657, 0.9881], ["O", 0.5272, 0.9385, 0.7055], ["O", 0.4608, 0.4229, 0.9015], ["O", 0.48, 0.6209, 0.6726], ["O", 0.394, 0.8881, 0.4421], ["Sc", 0.4246, 0.1756, 0.5909], ["O", 0.983, 0.9837, 0.4763], ["O", 0.5558, 0.235, 0.6363], ["Sc", 0.0671, 0.6354, 0.6623], ["O", 0.0681, 0.4875, 0.8915], ["O", 0.1382, 0.9643, 0.7026], ["O", 0.0144, 0.7236, 0.7362], ["Ga", 0.2087, 0.3589, 0.6785], ["Ga", 0.7524, 0.9081, 0.8284], ["O", 0.5058, 0.7206, 0.9516], ["O", 0.4687, 0.1058, 0.8971], ["O", 0.6313, 0.6364, 0.4428], ["Sc", 0.365, 0.3653, 0.5147], ["Sc", 0.3203, 0.1547, 0.7816], ["O", 0.0206, 0.2414, 0.9475], ["O", 0.3006, 0.3009, 0.4638], ["Sc", 0.8219, 0.3921, 0.7012], ["O", 0.7597, 0.0146, 0.5342], ["O", 0.7952, 0.7948, 0.4662], ["Sc", 0.8074, 0.4066, 0.8098], ["Sc", 0.0563, 0.9046, 0.8474], ["O", 0.1528, 0.8146, 0.8017], ["O", 0.1524, 0.5249, 0.7994], ["Sc", 0.1233, 0.1216, 0.9091], ["Ga", 0.3848, 0.6411, 0.5192], ["O", 0.9008, 0.3907, 0.4461], ["Sc", 0.4914, 0.1185, 0.6917], ["O", 0.1333, 0.137, 0.4414]]}, "definitions": "The barrier for holes is the channel's valence edge less the insulator's, and that for electrons is the insulator's conduction edge less the channel's. By our own rule, the glass's valence edge passes over one filled level for every 20 anions, which in oxides usually puts it 0.2 to 0.7 eV under the highest, and with nitrogen can put it further. Its conduction edge passes over up to as many empty levels that are spread over fewer than ten atoms.", "run_times": ["r²SCAN and HSE06 on the channel's crystal in our DFT code (8 atoms): 26 s on 16 vCPUs (Intel Xeon).", "melt, quench and vibrations of the glass with PET-MAD, 6 runs (110 atoms): 2,546 to 2,725 s each on 4 vCPUs (Intel Xeon).", "r²SCAN relaxation of the glass in our DFT code, 6 runs (110 atoms): 106 to 721 s each on 16 vCPUs (AMD EPYC, Intel Xeon).", "levels of the glass in our DFT code, once with HSE06 and twice with dielectric-dependent PBE0, 6 runs (110 atoms): 258 to 551 s each on 16 vCPUs (AMD EPYC, Intel Xeon).", "melt and quench of the insulator on the channel with PET-MAD, 10 runs (229 atoms): 503 to 1,464 s each on 16 vCPUs (AMD EPYC, Intel Xeon).", "r²SCAN relaxation of the stack in our DFT code, 10 runs (229 atoms): 102 to 337 s each on 16 vCPUs (AMD EPYC, Intel Xeon)."]}